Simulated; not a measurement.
{"property": "XPS core-level shifts at a defect", "host": "hafnon, HfSiO₄", "formula": "HfSiO4", "space_group": "I4_1/amd", "defect": "Zn on a site of Hf", "symbol": "Zn_Hf(-2)", "charge": -2, "series": ["Core-level shifts of the host's atoms around a guest on a site of Hf in hafnon, HfSiO₄"], "method": "Every value is calculated by DFT, and not measured, in the plane-wave PAW program VASP 6.6.1. The cell has 180 sites, on a lattice from r²SCAN in our DFT code, with one mean-value k-point, a cutoff of 410 eV, a finer grid for the density than usual and the PAW files Hf_sv_GW, O, Si_GW and Zn. The start is the lowest state of this charge in an earlier search of many sites, shapes and spins, in r²SCAN and HSE06. Its relaxation is in the meta-GGA r²SCAN, as a closed shell. That state's bonds, charges and core levels are used to choose at most three atoms, within 5.5 Å of the defect. On that structure, r²SCAN, the screened hybrid HSE06 and the GGA PBEsol give each one's binding energy as the difference of two total energies (ΔSCF), without and with a whole core hole. Its electron leaves the cell, the valence electrons relax, and the atoms and the other core electrons are held. The hole has no spin, and there is no spin–orbit coupling. Such an energy holds a constant of the PAW file, so only its shift is given, from a reference in the same supercell. Our own code aligns each cell with the perfect one by its far atoms' core levels, and takes out the potential of a charged defect's images, as Kumagai and Oba's point charges (Phys. Rev. B 89, 195205) in the crystal's calculated static permittivity. Bader charges are from critic2, with the smooth valence density summed in the whole density's basins, so they can differ from all-electron ones. The warm-ups start from neutral atoms' density, which in a charged cell draws a harmless warning from VASP's mixer (BRMIX).", "definitions": "A positive shift is to a higher binding energy. It's that between two peaks of one sample, with one Fermi level, in the limit of few defects. A defect that moves the Fermi level also moves all the peaks together, which isn't counted. A charged defect's own potential is counted, with no screening by free carriers or by a nearby defect of the other sign. The initial-state part is from the Kohn–Sham core level in the ground state, and the screening part is the rest, which is negative where the electrons screen the hole better than at the reference. The final state is the one that an SCF with a closed shell reached, and there are no satellites, widths or intensities. Few atoms lie beside a dilute defect, so a shift doesn't show that its peak could be seen. A small v is a vacancy.", "lab_check": "This method missed its lab check, whose mark was a mean miss of 25%. On 36 shifts of a host's atom with one or two known bonds changed, r²SCAN's mean miss was 0.63 eV, or 56% of the measured shifts' mean size (59% in HSE06 and 52% in PBEsol). Of the 34 that were measured at 0.3 eV or more, it gave 33 the right sign and 1 almost no shift, but it gave the smaller shift of Si–H in silicon the wrong sign. All are lines of O, C, Si, Ge or As, so no metal's line was checked, and none was measured at a lone defect in a bulk crystal. They are of the same bond at a surface, at an interface or in a film, where its strain, screening and charge differ. Our shift was too large in 13 of the 14 where our defect was charged (mostly O–H), and too small in 15 of the 22 where it was neutral. On 6 shifts between two forms of a guest, mostly in heavily doped or implanted samples, r²SCAN's mean miss was 2.55 eV (89%), with every sign right. Most of that miss is from two shifts in SiO₂ between forms of opposite charge, which it made about 2.5 times too large.", "known_error": "In our tests in r²SCAN, a cell about twice as large moved 35 shifts at 16 charged defects by a mean 0.02 eV (1.5% of their mean size) and at most 0.08, and 12 shifts at 6 neutral ones by a mean 0.04 eV (6%) and at most 0.15, at a deep defect in silicon. A cutoff of 600 eV with harder PAW files for the light elements moved 20 shifts by a mean 0.01 eV (0.7%). Like atoms' core levels in the perfect cells differ by up to 0.04 eV, and mostly by under 0.01, so a shift of under 0.1 eV means little. Searching 47 defects again, with three times the random moves, found a state that was over 0.1 eV lower at 5 of their 154 stable charges (3%), all in oxides.", "notes": ["Zn's own line isn't given, as this defect is the reference for Zn's other forms in this crystal.", "In our tests on a few gas molecules, the frozen core of this PAW file for Si made Si 2p shifts about 10% larger than all-electron ΔSCF's in PySCF with bonds to F or Cl, and about 20% with bonds to O.", "In our tests on a few gas molecules, this PAW file for Hf, with its frozen core, made Hf 4f shifts from the HfO₂ molecule's line about 0.3 eV (19%) larger than all-electron ΔSCF's in PySCF."], "lines": [{"line": "O 1s", "atom": "O3", "which": "the O whose bonds the defect changes most, or one of several such, which is on or near a site of its own, 2.1 Å from the nearest part of the defect", "neighbours_in_r²SCAN": "1 Si at 1.61 Å, 1 Zn at 2.11 Å and 1 Hf at 2.17 Å", "Bader_charge_in_r²SCAN_e": -1.49, "against": "the line of O in the perfect crystal", "shift_eV": {"r²SCAN": -1.2, "HSE06": -1.22, "PBEsol": -1.15}, "agreement_between_methods": "The three methods agree on the sign. They span 0.07 eV, or 6% of their mean size.", "parts_in_r²SCAN_eV": {"initial_state": -1.16, "screening": -0.04}, "alignment_and_images_included_in_r²SCAN_eV": -0.63, "reference_sites_in_r²SCAN": [{"neighbours": "1 Si at 1.62 Å and 2 Hf at 2.12 to 2.26 Å", "Bader_charge_e": -1.49}]}, {"line": "Si 2p", "atom": "Si11", "which": "of the Si at and around the defect, the one with the largest initial-state shift, which is on or near a site of its own, 3.0 Å from the nearest part of the defect", "neighbours_in_r²SCAN": "4 O at 1.60 to 1.64 Å", "Bader_charge_in_r²SCAN_e": 3.22, "against": "the line of Si in the perfect crystal", "shift_eV": {"r²SCAN": -0.98, "HSE06": -1.0, "PBEsol": -0.95}, "agreement_between_methods": "The three methods agree on the sign. They span 0.05 eV, or 5% of their mean size.", "parts_in_r²SCAN_eV": {"initial_state": -0.98, "screening": 0.0}, "alignment_and_images_included_in_r²SCAN_eV": -0.62, "reference_sites_in_r²SCAN": [{"neighbours": "4 O at 1.62 Å", "Bader_charge_e": 3.21}]}, {"line": "Hf 4f", "atom": "Hf12", "which": "of the Hf at and around the defect, the one with the largest initial-state shift, which is on or near a site of its own, 3.5 Å from the nearest part of the defect", "neighbours_in_r²SCAN": "8 O at 2.02 to 2.31 Å", "Bader_charge_in_r²SCAN_e": 2.73, "against": "the line of Hf in the perfect crystal", "shift_eV": {"r²SCAN": -0.76, "HSE06": -0.77, "PBEsol": -0.74}, "agreement_between_methods": "The three methods agree on the sign. They span 0.03 eV, or 4% of their mean size.", "parts_in_r²SCAN_eV": {"initial_state": -0.76, "screening": 0.0}, "alignment_and_images_included_in_r²SCAN_eV": -0.61, "reference_sites_in_r²SCAN": [{"neighbours": "8 O at 2.12 to 2.26 Å", "Bader_charge_e": 2.75}]}], "structure_in_r²SCAN": {"shape": "One Zn lies on an 8-fold site of Hf, with 8 O at 2.11 to 2.42 Å.", "largest_force_eV_per_Å": 0.02, "triplet_above_the_closed_shell_at_this_structure_and_k_point_eV": 5.98, "nearest_and_most_shifted_atoms": {"columns": "atom, x, y and z (Å from the defect's middle), Bader charge (e), and initial-state shift (eV; Hf 4f, O 1s and Si 2p) from its own site in the perfect crystal, or for one of the defect's own atoms from its reference", "rows": ["Zn1 0.000 0.000 0.000 +1.48 –", "O2 0.000 -2.079 -0.375 -1.49 -1.15", "O3 -2.079 0.001 0.378 -1.49 -1.16", "O4 0.001 2.080 -0.374 -1.49 -1.16", "O5 2.080 0.000 0.378 -1.49 -1.16", "O6 -1.284 0.001 -2.052 -1.49 -1.29", "O7 1.285 0.000 -2.052 -1.49 -1.29", "O8 0.000 -1.284 2.056 -1.49 -1.29", "O9 0.001 1.285 2.056 -1.49 -1.29", "Si10 0.001 0.000 -2.998 +3.22 -0.98", "Si11 0.001 0.001 3.002 +3.22 -0.98", "Hf12 -3.223 0.000 -1.471 +2.73 -0.76", "Hf13 3.224 0.000 -1.471 +2.73 -0.76", "Hf14 0.001 -3.222 1.475 +2.73 -0.76", "Hf15 0.001 3.223 1.475 +2.73 -0.76", "Si16 0.000 -3.250 -1.477 +3.20 -0.71"]}, "primitive_cell_Å": ["3.2906 3.2906 2.9854", "-3.2906 -3.2906 2.9854", "3.2906 -3.2906 -2.9854"], "supercell_matrix": [[3, 1, 1], [-1, 0, 2], [-2, -3, -2]], "nearest_image_Å": 13.7}, "run_times": ["r²SCAN relaxation in VASP, with core levels and a triplet's single point (180 atoms): 1,239 s on 16 vCPUs (AMD EPYC).", "r²SCAN relaxation of the perfect cell in VASP, with core levels (180 atoms): 762 s on 16 vCPUs (AMD EPYC).", "r²SCAN single point in VASP, and its Bader charges in critic2, 2 runs (180 atoms): 694 to 864 s each on 16 vCPUs (AMD EPYC, Intel Xeon).", "r²SCAN single points without a core hole and with each, in VASP, from a semilocal warm-up, 4 runs (180 atoms): 661 to 1,778 s each on 16 vCPUs (AMD EPYC).", "HSE06 single point without a core hole, in VASP, from a semilocal warm-up, 2 runs (180 atoms): 2,244 to 3,255 s each on 16 vCPUs (AMD EPYC, Intel Xeon).", "HSE06 single point with a core hole, in VASP, from a semilocal warm-up, 6 runs (180 atoms): 2,178 to 3,662 s each on 16 vCPUs (AMD EPYC, Intel Xeon).", "PBEsol single points without a core hole and with each, in VASP, from a semilocal warm-up, 4 runs (180 atoms): 235 to 611 s each on 16 vCPUs (AMD EPYC).", "PBEsol single point without a core hole, in VASP, from a semilocal warm-up (180 atoms): 253 s on 16 vCPUs (AMD EPYC)."]}